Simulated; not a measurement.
{"formula": "Tl3UI7", "space_group": "P1", "property": "magnetic ground state among collinear orders", "method": {"name": "r²SCAN+U (U = 1 eV on uranium)", "program": "dft", "known_error": "On oxides and halides of Ce and uranium we have tested it on only two measured magnets, which are too few to give its error."}, "notes": ["The moments are spins alone, and a site's is that within a sphere whose radius is about 0.4 of its atom's shortest bond.", "A label such as I4 counts that element's sites, in the structure's order.", "The values with spin–orbit coupling rest on a further run, with no atom moved and the spins started along c. All the others leave it out. A small change in an actinide's spin doesn't show that the coupling matters little.", "The moments on uranium are the spins alone, without the orbital moment, which opposes the spin and is usually as large or larger. The real moments on uranium, and their order, may be quite different, or they may vanish.", "In our tests on UO₂, CeO₂ and CeF₃, the gap in r²SCAN+U was about 1 to 3 eV too narrow (against the measured gaps in Chen and Kaltsoyannis, J. Phys. Chem. C 126, 11426, 2022; Lukens et al., Chemical Science, 2023; and Itoh et al., Journal of Luminescence, 2009).", "With spin–orbit coupling a gap in r²SCAN+U is usually too narrow, so it needn't be nearer the real one than the gap without."], "caution": "Some of these results are doubtful; see the notes after them.", "values": {"magnetic_order": "ferromagnetic", "kind_of_order_is_decided_in_this_method": false, "net_moment_μB_per_formula_unit": 2.0, "magnetisation_T": 0.044, "site_moments_μB": {"U": 2.09, "I4": -0.03, "I7": -0.03, "I5": -0.05, "I6": -0.04}, "with_spin_orbit": {"sizes_of_spin_moments_μB": {"U": 1.97}, "net_spin_moment_μB_per_formula_unit": 1.92}, "without_it_on_the_same_k_points": {"sizes_of_spin_moments_μB": {"U": 2.09}, "net_spin_moment_μB_per_formula_unit": 2.0}, "list_of_orders": [{"order": "spins opposed in none of the U–U pairs at 8.15 Å, all at 8.23 Å and none at 9.17 Å", "energy_meV_per_magnetic_atom": -0.2}, {"order": "spins opposed in all of the U–U pairs at 8.15 Å, all at 8.23 Å and none at 9.17 Å", "energy_meV_per_magnetic_atom": -0.1}, {"order": "spins opposed in all of the U–U pairs at 8.15 Å, all at 8.23 Å and all at 9.17 Å", "energy_meV_per_magnetic_atom": -0.1}, {"order": "parallel spins", "energy_meV_per_magnetic_atom": 0}]}, "structure": {"cell": {"a": 8.146, "b": 8.232, "c": 9.168, "alpha": 65.8, "beta": 70.04, "gamma": 80.93}, "sites": [["Tl", "1a", 0, 0, 0], ["Tl", "1a", 0.2433, 0.7187, 0.5144], ["Tl", "1a", 0.5459, 0.434, 0.9871], ["U", "1a", 0.6723, 0.1287, 0.561], ["I", "1a", 0.0454, 0.1342, 0.3107], ["I", "1a", 0.3529, 0.2825, 0.7894], ["I", "1a", 0.3634, 0.8278, 0.7751], ["I", "1a", 0.5937, 0.02, 0.3038], ["I", "1a", 0.6309, 0.5002, 0.3104], ["I", "1a", 0.8353, 0.8008, 0.7889], ["I", "1a", 0.8669, 0.324, 0.6812]], "relaxed_in": "r²SCAN+U (U = 1 eV on uranium)", "starting_structure": "a calculated one from the Alexandria database"}, "ground_state": {"method": "r²SCAN+U", "program": "dft", "energy_above_hull_meV_per_atom": 67}, "notes_on_the_results": {"notes": ["By their coarse meshes of k-points, the list's energies can be several meV off.", "The crystal's relaxation began in space group Cm with 11 atoms in the primitive cell, and didn't keep that symmetry.", "The magnetic order is undecided, since the lowest states are too close to rank with confidence. One of them has opposed spins and no net moment, and the values are for another. The spins lie 8.1 Å or more apart and hardly couple, so they would be paramagnetic at all but the lowest temperatures.", "No state is clearly lower than this one, of those found from nine collinear starts. The list's distances and energies, per U, are from rougher runs with fewer k-points, on the structure relaxed from parallel spins. With the full k-points, and relaxed only where that promised a gain, the best other state lies 0.2 meV per U lower. That is so slight that parallel spins are shown by convention. The list leaves out further states, from 0.0 up.", "The electrons with a U may settle in several states, and this is the lowest that a search found in this cell. The orbitals with a U have less symmetry than the starting structure, and the atoms were free to follow. An order of f orbitals can distort a crystal far more here than it really does."]}}